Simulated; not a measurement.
{"formula": "CaRhN", "space_group": "P4/mmm", "property": "Bader charges", "method": {"name": "r²SCAN, with Bader's analysis of the density", "program": "our DFT code", "known_error": "In our tests on over 100 crystals, our DFT code's and VASP's mean charges of an element differed by 0.01 e in the median, and by about 0.3 e at most, in perchlorates, where our DFT code's match a calculation with all the electrons."}, "notes": ["A Bader charge is not an oxidation state: in a salt it's usually smaller, and in an alloy it also counts how the atoms share the space.", "Our own script averages the atoms' charges, and gives any maximum of the density on a bond between two like atoms of a non-metal or metalloid to those atoms.", "Electrons between the atoms, as in an electride, count as an atom's unless the density has a maximum there."], "structure": {"cell": {"a": 3.59, "c": 3.746}, "sites": [["Ca", "1a", 0, 0, 0], ["Rh", "1d", 0.5, 0.5, 0.5], ["N", "1c", 0.5, 0.5, 0]], "relaxed_in": "r²SCAN", "starting_structure": "a calculated one from the Alexandria database"}, "values": {"mean_charges_e": {"Ca": 1.46, "Rh": -0.13, "N": -1.33}, "mean_basin_volumes_Å3": {"Ca": 12.5, "Rh": 23.2, "N": 12.6}}, "ground_state": {"method": "r²SCAN", "program": "our DFT code", "energy_above_hull_meV_per_atom": 0, "magnetic_order": "none"}, "run_times": {"this_property": ["Our DFT code, r²SCAN single point with Bader charges (3 atoms, 4,056 k-points): 11 s on 4 vCPUs (AMD EPYC)."]}}